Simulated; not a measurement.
{"formula": "NaLi2PdF8", "space_group": "P2/m", "property": "Bader charges", "method": {"name": "r²SCAN, with Bader's analysis of the density", "program": "our DFT code", "known_error": "In our tests on over 100 crystals, our DFT code's and VASP's mean charges of an element differed by 0.01 e in the median, and by about 0.3 e at most, in perchlorates, where our DFT code's match a calculation with all the electrons."}, "notes": ["Sites are numbered by element in the order of the structure's list, and are given only where an element's atoms differ by 0.05 e or more.", "A Bader charge is not an oxidation state: in a salt it's usually smaller, and in an alloy it also counts how the atoms share the space.", "Our own script averages the atoms' charges, and gives any maximum of the density on a bond between two like atoms of a non-metal or metalloid to those atoms.", "The remaining notes are on the crystal's structure and ground state.", "Where the moments lie on non-metals, the gap in r²SCAN can be far narrower than a hybrid functional's.", "r²SCAN can choose the wrong magnetic order, or give one to a crystal that really has none."], "caution": "The crystal's structure or ground state is in some doubt; see the notes after the results.", "structure": {"cell": {"a": 4.561, "b": 6.55, "c": 4.68, "beta": 90.46}, "sites": [["Na", "1a", 0, 0, 0], ["Li", "2l", 0.5, 0.2707, 0.5], ["Pd", "1b", 0, 0.5, 0], ["F", "2m", 0.3239, 0, 0.3841], ["F", "2n", 0.2739, 0.5, 0.3129], ["F", "4o", 0.2158, 0.2839, 0.8223]], "relaxed_in": "r²SCAN", "starting_structure": "a calculated one from the Alexandria database"}, "values": {"mean_charges_e": {"Na": 0.91, "Li": 0.92, "Pd": 1.92, "F": -0.59}, "charges_of_unlike_sites_e": {"F1": -0.46, "F2": -0.63, "F3": -0.62}, "mean_basin_volumes_Å3": {"Na": 8.3, "Li": 3.0, "Pd": 10.3, "F": 14.4}}, "ground_state": {"method": "r²SCAN", "program": "our DFT code", "energy_above_hull_meV_per_atom": 43, "magnetic_order": "ferromagnetic", "kind_of_order_is_decided_in_this_method": false}, "notes_on_the_results": {"notes": ["The remaining notes are on the crystal's structure and ground state.", "The magnetic order is undecided, since the lowest states are too close to rank with confidence."]}, "run_times": {"this_property": ["Our DFT code, r²SCAN single point with Bader charges (12 atoms, 256 k-points, spin-polarised): 40 s on 16 vCPUs (Intel Xeon)."]}}